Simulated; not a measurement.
{"formula": "HfTaCo2H6", "space_group": "Amm2", "property": "relaxed structure and formation energy", "method": {"name": "r²SCAN", "program": "dft", "known_error": "On magnetic metals in our tests, it missed measured formation enthalpies by 0.08 eV per atom and volumes by 2% on average. Its competing phases and elements may have used any of our builds. Put on one zero, their energies agreed within 0.13 meV per atom in nine of ten, but about one magnetic run in fifty ended in another state."}, "notes": ["A learned potential took the relaxation's first steps, and DFT finished it. No distortion of lower symmetry was looked for, except any that an order of spins or orbitals brings, so the crystal may be unstable against one.", "The values with spin–orbit coupling rest on a further run, with no atom moved and the spins started along c. All the others leave it out.", "The hull is built from a list of measured and predicted phases of these elements, in the same method. Most of those were relaxed by a learned potential and then loosely by DFT, which in a few left the potential's cell as it was.", "In our tests the cohesive energies of 22 transition metals missed by 0.4 eV per atom on average, and a compound carries its elements' errors in proportion.", "The states at the Fermi level are averaged over about 0.1 eV.", "The formation energy leaves out zero-point energy, which matters with so much hydrogen.", "A label such as Co1 counts that element's sites, in the structure's order.", "Our list of phases has no other structure of this formula, so none was compared.", "r²SCAN can give a metal moments that are too large, or that the real one lacks, and can choose the wrong order.", "r²SCAN puts the magnetic metals Cr, Fe and Co too low in energy beside many of their compounds, so this crystal's energy above the hull may be too high."], "structure": {"cell": {"a": 4.261, "b": 3.41, "c": 10.08}, "sites": [["Hf", "2a", 0, 0, 0], ["Ta", "2b", 0.5, 0, 0.2677], ["Co", "2a", 0, 0, 0.7073], ["Co", "2b", 0.5, 0, 0.5609], ["H", "2a", 0, 0, 0.2135], ["H", "2b", 0.5, 0, 0.0624], ["H", "4c", 0.2533, 0, 0.437], ["H", "4c", 0.2675, 0, 0.8196]], "relaxed_in": "r²SCAN", "before_relaxation": {"source": "a calculated one, made by putting other elements into a structure from the Materials Project or the Crystallography Open Database and relaxing it with the learned potential PET-OMat", "space_group": "Amm2", "cell": {"a": 4.236, "b": 3.411, "c": 10.151}, "sites": [["Hf", "2a", 0, 0, 0], ["Ta", "2b", 0.5, 0, 0.2703], ["Co", "2a", 0, 0, 0.7073], ["Co", "2b", 0.5, 0, 0.5666], ["H", "2a", 0, 0, 0.2106], ["H", "2b", 0.5, 0, 0.0674], ["H", "4c", 0.2554, 0, 0.44], ["H", "4c", 0.2656, 0, 0.8219]]}}, "values": {"formation_energy_eV_per_atom": -0.236, "energy_above_hull_meV_per_atom": 14, "cohesive_energy_eV_per_atom": 4.01, "band_gap_eV": 0.0, "states_at_fermi_level_per_eV_per_atom": 0.23, "unenhanced_sommerfeld_coefficient_mJ_per_K2_per_mol_of_atoms": 0.55, "density_g_per_cm3": 10.96, "volume_Å3_per_atom": 7.32, "magnetic_order": "antiferromagnetic", "kind_of_order_is_decided_in_this_method": true, "net_moment_μB_per_formula_unit": 0.0, "formation_energy_with_spin_orbit_eV_per_atom": -0.234, "band_gap_with_spin_orbit_eV": 0.0, "states_at_fermi_level_with_spin_orbit_per_eV_per_atom": 0.23, "dimensions_of_bonding": 3, "is_polar": true, "nearest_neighbours_Å": {"Co–H": 1.61, "Ta–H": 2.0, "Hf–H": 2.12}, "neighbours": {"Hf": "9 H (4 at 2.12, 3 at 2.15 and 2 at 2.22 Å), 7 Co (2 at 2.70, 4 at 2.80 and 1 at 2.95 Å), 2 Hf at 3.41 Å and 6 Ta (2 at 3.44 and 4 at 3.60 Å)", "Ta": "9 H at 2.00 to 2.20 Å, 7 Co (2 at 2.69, 4 at 2.80 and 1 at 2.96 Å), 2 Ta at 3.41 Å and 6 Hf (2 at 3.44 and 4 at 3.60 Å)", "Co1": "4 H (2 at 1.61 and 2 at 1.71 Å), 2 Co at 2.59 Å, 3 Hf (2 at 2.70 and 1 at 2.95 Å) and 4 Ta at 2.80 Å", "Co2": "4 H (2 at 1.63 and 2 at 1.71 Å), 2 Co at 2.59 Å, 3 Ta (2 at 2.69 and 1 at 2.96 Å) and 4 Hf at 2.80 Å", "H1": "2 Co at 1.71 Å (176° apart), 1 Hf at 2.15 Å and 2 Ta at 2.20 Å", "H2": "2 Co at 1.71 Å (179° apart), 1 Ta at 2.07 Å and 2 Hf at 2.22 Å", "H3": "1 Co at 1.63 Å, 1 Ta at 2.00 Å and 2 Hf at 2.12 Å", "H4": "1 Co at 1.61 Å, 2 Ta at 2.04 Å and 1 Hf at 2.15 Å"}, "lowest_mixture_of_other_formulas": [{"formula": "HfCoH3", "space_group": "Cmcm", "share_of_atoms": 0.5, "formation_energy_eV_per_atom": -0.399, "structure_is_by_analogy": true}, {"formula": "Ta3H8", "space_group": "Pm-3m", "share_of_atoms": 0.367, "formation_energy_eV_per_atom": -0.138, "structure_is_by_analogy": true}, {"formula": "Co", "share_of_atoms": 0.1}, {"formula": "H2", "share_of_atoms": 0.033}], "energy_above_that_mixture_meV_per_atom": 14}, "notes_on_the_results": {"notes": ["Through its 9 H, Hf shares edges with 2 Hf, 6 Ta and 5 Co, and corners with 2 Hf and 2 Co. Through its 9 H, Ta shares edges with 6 Hf, 2 Ta and 5 Co, and corners with 2 Ta and 2 Co. Through its 4 H, Co1 shares edges with 1 Hf and 4 Ta, and corners with 2 Hf and 2 Co (Co–H–Co 176°). Through its 4 H, Co2 shares edges with 4 Hf and 1 Ta, and corners with 2 Ta and 2 Co (Co–H–Co 179°).", "The formation energy is relative to hcp Hf, bcc Ta, ferromagnetic fcc Co (lower in r²SCAN than its usual form) and H₂ molecules.", "In its magnetic order, a distortion strains the crystal by up to 0.2% and shifts atoms by up to 0.04 Å, which is averaged out in the structure that is given. Before that averaging, Co1 has 4 H (2 at 1.61, 1 at 1.69 and 1 at 1.72 Å).", "Its electrons could fill whole bands, but these overlap the next by at least 0.99 eV."]}, "run_times": {"relaxation_and_ground_state": ["r²SCAN single point, 3 runs (10 atoms): from 6 s (144 k-points, spin-polarised) to 11 s (576 k-points, spin-polarised, light settings) on 4 vCPUs (AMD EPYC), summing to 24 s.", "r²SCAN single point, 13 runs (spin-polarised): from 15 s (10 atoms, 1,280 k-points) to 69 s (20 atoms, 576 k-points) on 16 vCPUs, summing to 6.1 min.", "r²SCAN relaxation, 5 runs (spin-polarised): from 17 s (10 atoms, 540 k-points, 7 steps) to 88 s (10 atoms, 1,280 k-points, 5 steps) on 16 vCPUs, summing to 4.1 min.", "r²SCAN single point (10 atoms, 576 k-points, spin-polarised, light settings): 1.7 min on 4 vCPUs (AMD EPYC).", "r²SCAN single point with band energies (20 atoms, 640 k-points, bands at 420 k-points, spin-polarised): 2.3 min on 16 vCPUs (Intel Xeon).", "r²SCAN single point with density of states (20 atoms, 150 k-points, 1,200-point k-mesh for the density of states, spin-polarised): 60 s on 16 vCPUs (Intel Xeon).", "r²SCAN+SOC single point with density of states (20 atoms, 150 k-points, 1,200-point k-mesh for the density of states): 3.2 min on 16 vCPUs (Intel Xeon).", "Together these used 4.6 vCPU-hours."]}}